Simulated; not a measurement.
{"formula": "C14H10HgN6S2", "space_group": "C2/c", "property": "surface energy and band edges", "of": {"face": "(2 0 -1)", "terminations": ["CNS (out of CHNS), with H (out of CH2) at 0.83 Å, H (out of CH) at 1.09 Å, half a plane of C at 1.65 Å, half a plane of C at 1.80 Å, Hg at 2.34 Å, HN at 2.47 Å, half a plane of C at 2.88 Å, half a plane of C at 3.07 Å, CHNS at 3.40 Å, C (out of CH) at 3.55 Å, CH (out of CH2) at 3.81 Å and 2 N at 4.03 Å beneath it as cut", "H (out of CH2), with H (out of CH) at 0.26 Å, half a plane of C at 0.82 Å, half a plane of C at 0.96 Å, HN at 1.64 Å, half a plane of C at 2.04 Å, half a plane of C at 2.24 Å, CHNS at 2.56 Å, C (out of CH) at 2.71 Å, CH (out of CH2) at 2.97 Å, 2 N at 3.20 Å, CH2 at 3.41 Å, CH at 3.67 Å, H (out of CHNS) at 3.82 Å and 2 C at 4.18 Å beneath it as cut"]}, "method": {"name": "r²SCAN+rVV10 on a slab, with HSE06 for the band edges that are marked so", "program": "dft", "known_error": "In our tests on ten faces, ionisation energies were on average 0.4 eV off in HSE06 and 0.8 in r²SCAN, and up to 1.1 and 1.7 too low (MgO), and seven faces' affinities 0.3 and 0.4 eV off on average, and up to 0.9 and 1.2; the surface energy is untested."}, "notes": ["The band edges are the crystal's own, and leave out the face's states in the gap, which either side may hold.", "Layers, chains or molecules can stay where the learned potential left them, with forces under the limit, so the outer atoms' moves are unsure.", "The cut isn't flat, but goes round some atoms.", "The cut breaks 0.8 Hg–N (2.46 Å) bonds per nm², for the two new faces together.", "The slab's two sides differ, so its energy and stress are their means, and any pair of numbers is in the order of the terminations.", "The slab is bare and stoichiometric. A learned potential (PET-OMat) chose its cut and starting positions, from which r²SCAN+rVV10 relaxed it, with its middle held. A reconstruction may have been missed.", "The values leave out spin–orbit coupling.", "The remaining notes are on the crystal's structure and ground state.", "The gap in r²SCAN+rVV10 is typically 20 to 30% too narrow, by our tests."], "caution": "Some of these results are doubtful; see the notes after them.", "structure": {"cell": {"a": 14.257, "b": 6.982, "c": 16.333, "beta": 96.61}, "sites": [["Hg", "4e", 0, 0.008, 0.25], ["C", "8f", 0.0366, 0.4325, 0.6113], ["C", "8f", 0.041, 0.396, 0.1536], ["C", "8f", 0.0501, 0.3731, 0.9294], ["C", "8f", 0.0593, 0.1966, 0.9772], ["C", "8f", 0.1171, 0.3367, 0.3831], ["C", "8f", 0.1282, 0.4928, 0.9266], ["C", "8f", 0.2072, 0.0891, 0.8228], ["N", "8f", 0.0101, 0.0778, 0.5257], ["N", "8f", 0.0341, 0.2822, 0.3433], ["N", "8f", 0.2421, 0.1045, 0.8908], ["H", "8f", 0.0998, 0.3489, 0.6083], ["H", "8f", 0.1072, 0.3456, 0.1856], ["H", "8f", 0.1256, 0.1699, 0.0159], ["H", "8f", 0.176, 0.2399, 0.3804], ["H", "8f", 0.1961, 0.4537, 0.9588], ["S", "8f", 0.1619, 0.0666, 0.7249]], "relaxed_in": "r²SCAN+rVV10", "starting_structure": "a measured one from the Crystallography Open Database", "slab": {"atoms": 198, "thickness_A": 20.3, "surface_cell": {"a": 6.98, "b": 17.41, "gamma": 78.4}}}, "values": {"mean_surface_energy_J_per_m2": null, "ionisation_energy_eV": [6.65, 6.45], "electron_affinity_eV": [4.42, 4.23], "ionisation_energy_hse06_eV": [7.24, 7.05], "electron_affinity_hse06_eV": [4.06, 3.88], "filled_surface_states_above_valence_top_eV": 0.21, "empty_surface_states_below_conduction_bottom_eV": 0.21, "mean_tensile_surface_stress_averaged_over_directions_N_per_m": 0.0, "outer_atoms_move_out_from_slab_middle_A": [{"S": -0.39, "N": -0.01, "C": -0.15}, {"H": 0.16}]}, "ground_state": {"method": "r²SCAN+rVV10", "program": "dft", "energy_above_hull_meV_per_atom": 309, "magnetic_order": "none"}, "notes_on_the_results": {"notes": ["Relaxed in a learned potential, the crystal would itself distort in this face's cell. That may have lowered the surface energy by up to 0.04 J/m², so it isn't given as a value. The slab's free planes may have distorted too, so its other values are less sure."]}, "run_times": {"this_property": ["The learned potential PET-OMat, first guess at the structure, which DFT may not use (66 atoms): 22 s on 4 vCPUs (Intel Xeon).", "The learned potential PET-OMat, screening and relaxations of candidate slabs, 6 runs: from 11 s (at most 128 atoms) to 34 min (at most 200 atoms, 12 faces) on 16 vCPUs, summing to 57 min.", "r²SCAN+rVV10 single point, 12 runs: from 11 s (66 atoms, 24 k-points) to 2.4 min (198 atoms, 6 k-points, cell with vacuum) on 16 vCPUs, summing to 13 min.", "r²SCAN+rVV10 relaxation in a fixed cell, 6 runs (3 k-points, cell with vacuum): from 58 s (132 atoms, 11 steps) to 5.8 min (198 atoms, 24 steps) on 16 vCPUs, summing to 21 min.", "r²SCAN+rVV10 single point with band energies, 5 runs: from 5 s (66 atoms, 9 k-points, bands at 1 k-point) to 3.2 min (198 atoms, 3 k-points, bands at 11 k-points, cell with vacuum) on 16 vCPUs, summing to 8.8 min.", "HSE06 single point with band energies (66 atoms, 15 k-points, bands at 1 k-point): 40 s on 32 vCPUs (Intel Xeon).", "HSE06 single point (132 atoms, 2 k-points, cell with vacuum): 2.6 min on 16 vCPUs (Intel Xeon).", "Together these used 28 vCPU-hours.", "These runs were for 3 cuts of its faces together."]}}